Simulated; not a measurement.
{"formula": "BiCuOS", "space_group": "C222_1", "property": "orbital make-up of the electronic states", "method": {"name": "r²SCAN, with Löwdin's projections of the states", "program": "our DFT code", "known_error": "In our tests on 61 crystals, our DFT code and VASP agreed within 0.05 eV on a centre and 1 point on a share nine times in ten, but another choice of orbitals often changes a share by 10 to 60% of itself, and typically moves a centre by 0.1 eV, or by 0.3 for an early metal's d and 0.7 for a metal's p."}, "notes": ["Our DFT code projects the states on free atoms' orbitals, made orthogonal by Löwdin's method, and our own script averages over energy, so counts and shares are approximate.", "A shell's centre is the mean energy of the middle 80% of its filled states, over all its element's atoms, and its marks are the means around their 10% and 90% points. Its count includes its share of the bonds, so a formally empty shell has one too.", "What a shell has below the lowest energy that is counted, as in the 2s bands of N, O and F, is left out, so its count can be short.", "Energies are from the valence-band top, and states are counted down to −12 eV, or −17 for Bi 6s. A shell may have gaps between its marks, so its centre is a mean and needn't be a level. Weight in a distant band can pull a mark far out, and the centre too.", "The shares of the highest filled and the lowest empty state are means over any states that are degenerate with them. Those within 0.3 eV can differ, since a flatter band nearby can outweigh that state.", "The rest of the states lies in shells that aren't named, such as most elements' outer s, or in no orbital, as between the atoms. Most metals' empty p shells aren't projected on, so their neighbours' counts and shares take in part of that weight.", "These states are calculated without spin–orbit coupling, which would split Bi 6p.", "The remaining notes are on the crystal's structure and ground state.", "r²SCAN puts Cu's and Ag's filled d levels too high, so such a compound's gap is typically 0.6 to 1.1 eV too narrow, and can close.", "With spin–orbit coupling a gap in r²SCAN is usually too narrow, so it needn't be nearer the real one than the gap without."], "values": {"filled_shells": {"Bi 6s": {"electrons_per_atom": 1.8, "centre_eV": -9.85, "lower_mark_eV": -11.6, "upper_mark_eV": -2.4}, "Bi 6p": {"electrons_per_atom": 1.5, "centre_eV": -4.72, "lower_mark_eV": -6.3, "upper_mark_eV": -2.2}, "Cu 3d": {"electrons_per_atom": 9.7, "centre_eV": -2.06, "lower_mark_eV": -3.6, "upper_mark_eV": -1.0}, "O 2p": {"electrons_per_atom": 4.9, "centre_eV": -4.16, "lower_mark_eV": -7.4, "upper_mark_eV": -2.2}, "S 3p": {"electrons_per_atom": 4.9, "centre_eV": -2.84, "lower_mark_eV": -5.2, "upper_mark_eV": -0.6}}, "shares_within_0.3_eV_of_the_valence_band_top_percent": {"Cu 3d": 46, "S 3p": 44, "Bi 6p": 3, "O 2p": 3, "Bi 6s": 1, "the rest": 3}, "shares_within_0.3_eV_of_the_conduction_band_bottom_percent": {"Bi 6p": 64, "Cu 3d": 6, "S 3p": 5, "O 2p": 2, "the rest": 24}, "shares_of_the_highest_filled_state_percent": {"S 3p": 55, "Cu 3d": 42, "O 2p": 1, "the rest": 2}, "shares_of_the_lowest_empty_state_percent": {"Bi 6p": 66, "Cu 3d": 6, "S 3p": 3, "the rest": 24}}, "structure": {"cell": {"a": 5.57, "b": 19.814, "c": 5.564}, "sites": [["Bi", "8c", 0.2442, 0.1871, 0.4975], ["Cu", "4a", 0.2203, 0, 0], ["Cu", "4b", 0, 0.4225, 0.25], ["O", "4b", 0, 0.2505, 0.25], ["O", "4b", 0, 0.7499, 0.25], ["S", "8c", 0.2323, 0.1072, 0.0135]], "relaxed_in": "r²SCAN", "starting_structure": "a calculated one from the Open Quantum Materials Database"}, "ground_state": {"method": "r²SCAN", "program": "our DFT code", "energy_above_hull_meV_per_atom": 86, "magnetic_order": "none"}, "notes_on_the_results": {"notes": ["The remaining notes are on the crystal's structure and ground state.", "The crystal's relaxation began in space group P2_1 with 16 atoms in the primitive cell, and ended within 0.03 Å of the higher symmetry of space group C222_1.", "The crystal lies 86 meV per atom above another structure of this formula, one from OQMD in space group P4/nmm."]}, "run_times": {"this_property": ["Our DFT code, r²SCAN single point with density of states (16 atoms, 75 k-points, 660-point k-mesh for the density of states): 84 s on 16 vCPUs (AMD EPYC)."]}}